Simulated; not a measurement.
{"formula": "Bi2CdS4", "space_group": "C2/m", "property": "relaxed structure and ground state", "method": {"name": "r²SCAN0", "program": "dft", "in_general": "The crystal is relaxed with density functional theory in a plane-wave PAW code, using r²SCAN0, a hybrid of r²SCAN with a quarter of exact exchange, with spin. DFT starts from a learned potential's guess (PET-MAD or PET-OMat) where that lies near the starting structure, and from the starting structure too where the guess goes far. A few collinear magnetic orders are tried wherever a moment survives, and the relaxation keeps the starting symmetry unless such an order lowers it. All this is at 0 K, for perfectly ordered crystals, without zero-point energy, spin–orbit coupling, a Hubbard U or long-range dispersion forces. Here r²SCAN relaxes each crystal first and searches its magnetic orders. r²SCAN0 then relaxes it again on a coarser k-mesh, and its energy is corrected to the usual mesh by the change that r²SCAN shows between the two. In HSE06, where we tested it, that leaves an error of about 2 meV per atom in an insulator, and up to 20 in a metal. Where both functionals give a crystal no moments and a gap of over 0.15 eV, and r²SCAN shows that the coarser mesh displaces its structure, that is corrected in the same way.", "caveats": ["Here k is in the reciprocal axes of the conventional cell. r²SCAN0 is meant for wide gaps. In our tests, those that it put under 5 eV were 0.8 eV too wide on average.", "Spin–orbit coupling, which is left out, may narrow this gap. In our tests on 266 insulators with bismuth, pooled over methods from PBE and r²SCAN to hybrids and G₀W₀, it took 0.45 eV off the gap in the median, and up to 1.7."]}, "values": {"volume_Å3_per_atom": 25.36, "density_g_per_cm3": 6.16, "formation_energy_eV_per_atom": -0.523, "band_gap_eV": 3.01, "least_direct_gap_eV": 3.21, "magnetic_order": "none"}, "structure": {"cell": {"a": 13.131, "b": 3.969, "c": 15.061, "beta": 115.25}, "sites": [["Bi", "4i", 0.2232, 0, 0.3708], ["Bi", "4i", 0.3512, 0, 0.1345], ["Cd", "2a", 0, 0, 0], ["Cd", "2c", 0, 0, 0.5], ["S", "4i", 0.0016, 0, 0.1724], ["S", "4i", 0.1726, 0, 0.6775], ["S", "4i", 0.3374, 0, 0.9595], ["S", "4i", 0.3864, 0, 0.5469]], "relaxed_in": "r²SCAN0", "starting_structure": "a calculated one from the Open Quantum Materials Database", "before_relaxation": {"space_group": "C2/m", "cell": {"a": 13.383, "b": 4.022, "c": 14.665, "beta": 116.51}, "sites": [["Bi", "4i", 0.2178, 0, 0.3686], ["Bi", "4i", 0.3482, 0, 0.1395], ["Cd", "2a", 0, 0, 0], ["Cd", "2c", 0, 0, 0.5], ["S", "4i", 0.0026, 0, 0.1753], ["S", "4i", 0.1722, 0, 0.6798], ["S", "4i", 0.332, 0, 0.9537], ["S", "4i", 0.389, 0, 0.5576]]}}, "notes_on_the_results": {"notes": ["Relaxed Bi₂CdS₄: space group C2/m, 14 atoms in the primitive cell, 25.36 Å³ per atom, 6.16 g/cm³", "Neighbours: Bi1 has 6 S (3 at 2.60 to 2.68 and 3 at 3.01 to 3.16 Å). Bi2 has 5 S (1 at 2.56, 2 at 2.68 and 2 at 3.01 Å) [2 more S at 3.58 Å]. Cd1 and Cd2 have 6 S at 2.59 to 2.79 Å [CdS₆ octahedron, angles 84 to 96°]. S1 has 1 Cd at 2.59 Å and 3 Bi (2 at 2.68 and 1 at 3.16 Å). S2 has 1 Cd at 2.67 Å and 2 Bi at 2.68 Å. S3 and S4 have 3 Bi (1 at 2.56 to 2.60 and 2 at 3.01 Å) and 2 Cd at 2.75 to 2.79 Å. The shortest Bi–Cd distance is 3.86 Å, Bi–Bi 3.97 Å and Cd–Cd 3.97 Å.", "The strongest bonds, judged by their lengths, form layers, and the shortest contact between those is Bi–S at 3.16 Å.", "Formation energy: −0.523 eV per atom, from rhombohedral Bi (space group R-3m), hcp Cd (space group P6_3/mmc) and orthorhombic S₈ (space group Fddd).", "Magnetism: no moments.", "r²SCAN had relaxed the crystal to 25.15 Å³ per atom.", "Band gap (r²SCAN0): 3.01 eV, indirect, from a point near k = (0.01, 0.15, −0.48) to a point near k = (0.67, 0, 0). The least direct gap is 3.21 eV, at a point near k = (0.54, 0, 0.02). Spin–orbit coupling, which is left out, may narrow this gap. In our tests on 266 insulators with bismuth, pooled over methods from PBE and r²SCAN to hybrids and G₀W₀, it took 0.45 eV off the gap in the median, and up to 1.7. On this structure r²SCAN's gap is 1.82 eV, and its least direct gap is 2.00 eV. Here k is in the reciprocal axes of the conventional cell. r²SCAN0 is meant for wide gaps. In our tests, those that it put under 5 eV were 0.8 eV too wide on average."]}, "run_times": {"this_calculation": ["The learned potential PET-MAD, first guess at the structure, which DFT may not use (14 atoms): 14 s on 4 vCPUs (AMD EPYC).", "r²SCAN single point, 2 runs (14 atoms): 5 s (25 k-points) and 20 s (36 k-points, spin-polarised) on 4 vCPUs.", "r²SCAN single point (14 atoms, 120 k-points): 7 s on 16 vCPUs (AMD EPYC).", "r²SCAN relaxation, 2 runs (14 atoms): 10 s (144 k-points, 2 steps) and 14 s (36 k-points, 7 steps) on 16 vCPUs.", "r²SCAN0 relaxation (14 atoms, 25 k-points, 7 steps): 97 s on 16 vCPUs (Intel Xeon).", "r²SCAN single point with band energies, 2 runs (14 atoms, 36 k-points): 6 s (bands at 63 k-points) and 31 s (bands at 100 k-points) on 16 vCPUs.", "r²SCAN single point with band energies (14 atoms, 36 k-points, bands at 25 k-points): 17 s on 4 vCPUs (AMD EPYC).", "r²SCAN0 single point with band energies (14 atoms, 36 k-points, bands at 7 k-points): 33 s on 16 vCPUs (AMD EPYC).", "Together these used 57 vCPU-minutes."]}}